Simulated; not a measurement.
{"formula": "Ga3AlN4", "space_group": "P-43m", "property": "doping limits", "method": {"name": "r²SCAN supercells of the charged native defects, at one k-point, corrected for their size, and set against HSE06's band edges", "program": "VASP 6.6.1, with our DFT code for the band edges and the permittivity, and pydefect 0.10.1 for the correction", "known_error": "Where two crystals' limits differed by 0.75 eV or more, the one with the lower value had reached the higher measured carrier density in 26 of 26 p-type pairs, mostly against three oxides, and 36 of 47 n-type ones, and in wide gaps the limits can be too hopeful by 0.7 eV or more."}, "notes": ["The limits are from vacancies of Ga, Al and N; interstitial Ga, Al and N; the antisites N on Ga, N on Al, Ga on N, Al on N and Ga on Al. Net charges are in brackets, with any spin. With its electrons paired, each is taken at its usual charges, or, if it has none, at growing charges of both signs, up to one that is too great for it, and beyond 4 only as far as its ions' full charges lead. Unpaired electrons are tried where one of those states has a level for them. A listed state needn't be the defect's stable one anywhere in the gap, and at a high charge may include carriers that the host traps beside it. The supercell has 72 atoms, and its images lie 10.0 Å apart. There, at one mean-value k-point, away from Γ, VASP relaxed 107 defect structures with PBEsol, and then, with r²SCAN, each defect's best at each charge that it held. A relaxation stops, often at its first step in the second functional, once it is predicted to gain under 4 meV more in the first or 8 meV in the second, and that gain is counted. One that runs out of steps may have up to 50 meV left. The size correction (after Kumagai and Oba) uses a static permittivity of 9.4.", "A limit is the Fermi level at which the first of these native defects costs nothing, and says nothing of whether a dopant dissolves or is shallow.", "The remaining notes are on the crystal's structure and ground state.", "The gap in r²SCAN is typically 20 to 30% too narrow, by our tests."], "caution": "Some of these results are doubtful; see the notes after them.", "values": {"host_band_gap_eV": 3.63, "p_type_limit_above_valence_band_eV": 0.18, "n_type_limit_below_conduction_band_eV": -1.17, "growth_for_these_limits": "the best for each doping"}, "structure": {"cell": {"a": 4.466}, "sites": [["Ga", "3c", 0, 0.5, 0.5], ["Al", "1a", 0, 0, 0], ["N", "4e", 0.2447, 0.2447, 0.2447]], "relaxed_in": "r²SCAN", "starting_structure": "a calculated one from the Open Quantum Materials Database"}, "ground_state": {"method": "r²SCAN", "program": "our DFT code", "energy_above_hull_meV_per_atom": 12, "magnetic_order": "none"}, "notes_on_the_results": {"notes": ["Aligned by the mean electrostatic potential, HSE06's valence-band top lies 0.59 eV below r²SCAN's, and its conduction-band bottom 0.24 eV above r²SCAN's, whose gap is 2.80 eV with the supercell's settings. The chemical potentials are bounded by the crystal's competing phases, calculated in our DFT code with r²SCAN at 0 K, and by N₂ at 1000 K and 1 bar, with free energies from CODATA and the NIST-JANAF tables. Any lower form of its own formula is ignored. These energies put the crystal 12 meV per atom above its competing phases of other formulas, which is within the functional's error, so it is taken as level with them, which narrows the chemical potentials' range or fixes them.", "p-type limit: 0.18 eV, counted from the valence-band top into the gap. With the Fermi level there, the N vacancy (3+) costs nothing. This is with chemical potentials, counted from the elements at 0 K, of −0.28 eV for Ga, −2.23 eV for Al and −1.03 eV for N, in equilibrium with N₂ gas at 1000 K and 1 bar, solid AlN from the Materials Project and solid GaN from the Materials Project.", "In that growth, with the Fermi level at the valence-band top, the formation energies, in the order in which the donors would pin it, are −0.55 eV for the N vacancy (3+), −0.26 eV for interstitial Al (3+), −0.13 eV for the N vacancy (2+, spin 1/2), 0.59 eV for interstitial Ga (3+), 1.08 eV for Ga on N (4+), 1.60 eV for Al on N (4+), 0.41 eV for the N vacancy (+), 2.34 eV for Ga on N (3+, spin 1/2), 3.09 eV for Al on N (3+, spin 1/2), 3.26 eV for interstitial N (3+), 3.12 eV for interstitial Al (2+, spin 1/2), 3.21 eV for interstitial N (2+, spin 1/2), 3.51 eV for Ga on N (2+, spin 1), 5.59 eV for N on Al (3+, spin 1/2), 3.89 eV for interstitial Ga (2+, spin 1/2), 4.89 eV for Al on N (2+), 6.07 eV for N on Al (2+), 6.26 eV for N on Ga (2+), 3.71 eV for interstitial N (+, spin 1), 4.88 eV for Ga on N (+, spin 3/2), 7.14 eV for N on Ga (+, spin 1/2), 7.25 eV for Al on N (+, spin 1/2), 7.29 eV for N on Al (+, spin 1/2) and 7.57 eV for interstitial Ga (+). Where a defect costs more at a greater charge, by these energies it never takes that charge with the Fermi level in the gap. Around the N vacancy (3+), its nearest Al (at first 1.89 Å away) moves about 0.45 Å outwards, and its 3 nearest Ga (at first 1.95 Å away) move about 0.4 Å outwards.", "n-type limit: −1.17 eV, counted from the conduction-band bottom into the gap, and so inside the band. Only with the Fermi level there would the Ga vacancy (3−) cost nothing. This is with chemical potentials, counted from the elements at 0 K, of 0.00 eV for Ga, −1.96 eV for Al and −1.31 eV for N, in equilibrium with elemental Ga, solid AlN from the Materials Project and solid GaN from the Materials Project.", "In that growth, with the Fermi level at the conduction-band bottom, the formation energies, in the order in which the acceptors would pin it, are 3.51 eV for the Ga vacancy (3−), 3.60 eV for the Al vacancy (3−), 5.16 eV for the N vacancy (3−), 4.04 eV for the N vacancy (2−, spin 1/2), 4.34 eV for the Ga vacancy (2−, spin 1/2), 4.49 eV for the Al vacancy (2−, spin 1/2), 7.43 eV for interstitial N (3−), 10.66 eV for N on Ga (4−), 11.37 eV for N on Al (4−), 9.07 eV for N on Ga (3−, spin 1/2), 6.10 eV for Ga on N (2−), 9.76 eV for N on Al (3−, spin 1/2), 3.25 eV for the N vacancy (−), 7.11 eV for interstitial N (2−, spin 1/2), 8.73 eV for N on Ga (2−), 8.99 eV for N on Al (2−), 9.65 eV for Al on N (2−), 5.42 eV for interstitial N (−), 6.01 eV for Ga on N (−, spin 1/2), 8.55 eV for N on Ga (−, spin 1/2), 8.71 eV for N on Al (−, spin 1/2) and 9.38 eV for Al on N (−, spin 1/2). Where a defect costs more at a greater charge, by these energies it never takes that charge with the Fermi level in the gap. Around the Ga vacancy (3−), its 4 nearest N (at first 1.95 Å away) move about 0.15 Å outwards.", "HSE06 often falls short in a gap this wide. DD-RSH-CAM, a hybrid whose exact exchange follows the crystal's screening in r²SCAN, puts the band edges 4.1 eV apart, by our DFT code and without spin–orbit coupling. With its edges in place of HSE06's, the same defects would give a p-type limit of 0.61 eV and an n-type limit of −1.09 eV. In our tests on four oxides and nitrides, published n-type limits lay within about 0.2 eV of DD-RSH-CAM's, and three p-type ones between the two hybrids'.", "N on Ga (4+), N on Ga (3+), N on Al (4+), Ga on N (6+), Ga on N (5+), Al on N (6+) and Al on N (5+) are left out, since each doesn't hold that charge here, and takes electrons from the valence band or from distant atoms. N on Ga (6−), N on Ga (5−), N on Al (6−), N on Al (5−), Ga on N (4−), Ga on N (3−), Ga on Al (2−), Ga on Al (−), Al on N (4−) and Al on N (3−) are left out, since each doesn't hold that charge here, and gives electrons to the conduction band or to distant atoms. Whether a defect holds a charge was tested only in PBEsol or r²SCAN, so a state that is left out might be held with the Fermi level between r²SCAN's band edge and HSE06's. Both limits lie beyond r²SCAN's own band edges, so such a state could pin the Fermi level sooner. A hole or an electron in a wide orbital that is made of a band's own states is taken to move with that band's edge from r²SCAN to HSE06. The formation energies above include that change, which is 0.48 eV for interstitial Ga (+), 0.24 eV for interstitial Ga (2+, spin 1/2) and 0.24 eV for interstitial Al (2+, spin 1/2). Far inside a band, a charge state that wasn't calculated can form first. So may one that the defect doesn't hold at the band's edge. Such a limit can therefore be too hopeful, by up to about 1 eV.", "The remaining notes are on the crystal's structure and ground state.", "Another structure of this formula, one from the Materials Project in space group Pm, lies 8 meV per atom below the crystal."]}, "run_times": {"this_property": ["Our DFT code, r²SCAN single point (8 atoms, 5×5×5 k-mesh): 5 s on 4 vCPUs (AMD EPYC).", "Our DFT code, HSE06 single point (8 atoms, 5×5×5 k-mesh): 6 s on 16 vCPUs (AMD EPYC).", "Our DFT code, r²SCAN single point with band energies (8 atoms, 256 k-points, bands at 4 k-points): 6 s on 4 vCPUs (AMD EPYC).", "Our DFT code, r²SCAN DFPT Γ-point phonons, permittivity and Born charges with their ground state (8 atoms, 256 k-points, further k-points of its own for the field's response): 11 s on 16 vCPUs (AMD EPYC).", "pydefect, finite-size charge corrections, 156 runs: 2 to 3 s each on 4 vCPUs, summing to 5.7 min.", "Our DFT code, r²SCAN DFPT permittivity and Born charges with their ground state (8 atoms, 256 k-points, further k-points of its own for the field's response): 15 s on 4 vCPUs (AMD EPYC).", "Our DFT code, RPA@r²SCAN dielectric matrix at one q-point with its ground state (8 atoms, 4 k-points, 799 empty bands, 150 eV screening cutoff): 7 s on 4 vCPUs (AMD EPYC).", "Our DFT code, DD-RSH-CAM single point (8 atoms, 5×5×5 k-mesh): 12 s on 16 vCPUs (AMD EPYC).", "Its runs, timed or not, include those on the perfect crystal, and any on an element, but not those behind its hull of competing phases."]}}